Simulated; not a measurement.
{"formula": "BaZnSbH", "space_group": "P3m1", "property": "relaxed structure and formation energy", "method": {"name": "r²SCAN", "program": "dft", "known_error": "On compounds other than oxides and halides in our tests, it missed measured formation enthalpies by 0.06 eV per atom and volumes by 1.6% on average. Its competing phases and elements may have used any of our builds. Put on one zero, their energies agreed within 0.13 meV per atom in nine of ten, but about one magnetic run in fifty ended in another state."}, "notes": ["A learned potential took the relaxation's first steps, and DFT finished it. No distortion of lower symmetry was looked for, except any that an order of spins or orbitals brings, so the crystal may be unstable against one.", "The values with spin–orbit coupling rest on a further run, with no atom moved. All the others leave it out.", "The hull is built from a list of measured and predicted phases of these elements, in the same method. Most of those were relaxed by a learned potential and then loosely by DFT, which in a few left the potential's cell as it was.", "The formation energy leaves out zero-point energy, which matters with so much hydrogen.", "The formation energy is relative to bcc Ba, hcp Zn, rhombohedral Sb and H₂ molecules.", "Our list of phases has no other structure of this formula, so none was compared.", "The gap in r²SCAN is typically 20 to 30% too narrow, by our tests.", "With spin–orbit coupling a gap in r²SCAN is usually too narrow, so it needn't be nearer the real one than the gap without."], "values": {"formation_energy_eV_per_atom": -0.819, "energy_above_hull_meV_per_atom": 0, "cohesive_energy_eV_per_atom": 2.92, "band_gap_eV": 1.35, "gap_is_direct": false, "least_direct_gap_eV": 1.6, "density_g_per_cm3": 5.74, "volume_Å3_per_atom": 23.53, "magnetic_order": "none", "formation_energy_with_spin_orbit_eV_per_atom": -0.819, "band_gap_with_spin_orbit_eV": 1.17, "least_direct_gap_with_spin_orbit_eV": 1.42, "dimensions_of_bonding": 3, "is_polar": true, "nearest_neighbours_Å": {"Zn–H": 1.7, "Ba–H": 2.68, "Zn–Sb": 2.7}, "neighbours": {"Ba": "3 H at 2.68 Å, 3 Zn at 3.43 Å and 3 Sb at 3.58 Å [3 more Sb at 3.84 Å]", "Zn": "1 H at 1.70 Å, 3 Sb at 2.70 Å and 3 Ba at 3.43 Å", "Sb": "3 Zn at 2.70 Å and 3 Ba at 3.58 Å [3 more Ba at 3.84 Å]", "H": "1 Zn at 1.70 Å and 3 Ba at 2.68 Å"}, "lowest_mixture_of_other_formulas": [{"formula": "BaZnH4", "space_group": "Pnma", "share_of_atoms": 0.375, "formation_energy_eV_per_atom": -0.453, "structure_is_from": "Alexandria"}, {"formula": "Ba2ZnSb2", "space_group": "Ibam", "share_of_atoms": 0.312, "formation_energy_eV_per_atom": -1.082, "structure_is_from": "the Materials Project"}, {"formula": "BaZn2Sb2", "space_group": "Pnma", "share_of_atoms": 0.312, "formation_energy_eV_per_atom": -0.673, "structure_is_from": "the Materials Project"}], "energy_above_that_mixture_meV_per_atom": -100}, "structure": {"cell": {"a": 4.563, "c": 5.22}, "sites": [["Ba", "1a", 0, 0, 0], ["Zn", "1b", "1/3", "2/3", 0.4201], ["Sb", "1c", "2/3", "1/3", 0.5353], ["H", "1b", "1/3", "2/3", 0.0945]], "relaxed_in": "r²SCAN", "before_relaxation": {"source": "a calculated one from the Alexandria database", "space_group": "P3m1", "cell": {"a": 4.593, "c": 5.241}, "sites": [["Ba", "1a", 0, 0, 0], ["Zn", "1b", "1/3", "2/3", 0.4194], ["Sb", "1c", "2/3", "1/3", 0.5362], ["H", "1b", "1/3", "2/3", 0.0897]]}}, "notes_on_the_results": {"notes": ["Through its 3 H, Ba shares corners with 6 Ba (Ba–H–Ba 117°). That count leaves out Zn and Sb.", "The relaxed crystal is itself among the listed phases, one from our own calculations.", "No moments survive from a start with parallel spins.", "The band gap is indirect, from A to Γ. The least direct gap lies at A."]}, "run_times": {"relaxation_and_ground_state": ["The learned potential PET-MAD, first guess at the structure, which DFT may not use (4 atoms): 19 s on 4 vCPUs (Intel Xeon).", "r²SCAN single point, 3 runs (4 atoms): from 5 s (100 k-points) to 13 s (448 k-points) on 4 vCPUs (Intel Xeon), summing to 25 s.", "r²SCAN relaxation (4 atoms, 5×5×5 k-mesh, 5 steps): 10 s on 4 vCPUs (Intel Xeon).", "r²SCAN single point with band energies, 2 runs (4 atoms, 5×5×5 k-mesh): 6 s (bands at 8 k-points) and 10 s (bands at 98 k-points) on 4 vCPUs (Intel Xeon).", "r²SCAN+SOC single point with band energies (4 atoms, 100 k-points, bands at 8 k-points): 9 s on 4 vCPUs (Intel Xeon).", "r²SCAN+SOC single point with band energies (4 atoms, 100 k-points, with a search for the band edges over many further k-points): 5 s on 16 vCPUs (Intel Xeon).", "Together these used 6.6 vCPU-minutes."]}}